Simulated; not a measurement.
{"formula": "Na2SrGeS4", "space_group": "R3c", "property": "Bader charges", "method": {"name": "r²SCAN, with Bader's analysis of the density", "program": "our DFT code", "known_error": "In our tests on over 100 crystals, our DFT code's and VASP's mean charges of an element differed by 0.01 e in the median, and by about 0.3 e at most, in perchlorates, where our DFT code's match a calculation with all the electrons."}, "notes": ["Sites are numbered by element in the order of the structure's list, and are given only where an element's atoms differ by 0.05 e or more.", "A Bader charge is not an oxidation state: in a salt it's usually smaller, and in an alloy it also counts how the atoms share the space.", "Our own script averages the atoms' charges, and gives any maximum of the density on a bond between two like atoms of a non-metal or metalloid to those atoms.", "The remaining notes are on the crystal's structure and ground state.", "The gap in r²SCAN is typically 20 to 30% too narrow, by our tests."], "values": {"mean_charges_e": {"Na": 0.86, "Sr": 1.58, "Ge": 1.42, "S": -1.18}, "charges_of_unlike_sites_e": {"S1": -1.21, "S2": -1.12, "S3": -1.2, "S4": -1.19}, "mean_basin_volumes_Å3": {"Na": 9.5, "Sr": 19.5, "Ge": 12.4, "S": 33.9}}, "structure": {"cell": {"a": 23.673, "c": 6.948}, "sites": [["Na", "18b", 0.0064, 0.4648, 0], ["Na", "18b", 0.0673, 0.358, 0.8134], ["Sr", "18b", 0.145, 0.0103, 0.2739], ["Ge", "18b", -0.0003, 0.191, 0.7778], ["S", "18b", 0.002, 0.2532, 0.5322], ["S", "18b", 0.0082, 0.1064, 0.6821], ["S", "18b", 0.0741, 0.2534, 0.9915], ["S", "18b", 0.1852, 0.4258, 0.6112]], "relaxed_in": "r²SCAN", "starting_structure": "a measured one from the Crystallography Open Database"}, "ground_state": {"method": "r²SCAN", "program": "our DFT code", "energy_above_hull_meV_per_atom": 0, "magnetic_order": "none"}, "run_times": {"this_property": ["Our DFT code, r²SCAN single point with Bader charges (48 atoms, 54 k-points): 55 s on 16 vCPUs (AMD EPYC)."]}}